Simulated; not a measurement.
{"formula": "Ag3SiTe4", "space_group": "Pmn2_1", "property": "band gap", "method": {"name": "HSE06, without phonons or spin–orbit coupling, but for the values that name the coupling", "program": "dft", "known_error": "In our tests HSE06 closed several narrow gaps, of up to 0.3 eV, and an optical one of 0.75 eV. A zero can also be false where the real crystal has a lower symmetry."}, "notes": ["The calculation keeps the crystal's symmetry, so it could miss a gap that needs orbitals or charges to order, or atoms to pair."], "structure": {"cell": {"a": 8.417, "b": 7.703, "c": 7.348}, "sites": [["Ag", "2a", 0, 0.1446, 0], ["Ag", "4b", 0.2386, 0.3221, 0.4789], ["Si", "2a", 0, 0.8222, 0.4948], ["Te", "2a", 0, 0.1257, 0.6255], ["Te", "2a", 0, 0.8193, 0.1498], ["Te", "4b", 0.2414, 0.6613, 0.6074]], "relaxed_in": "r²SCAN+rVV10", "starting_structure": "a calculated one from the Alexandria database"}, "values": {"band_gap_eV": 0.0, "band_gap_with_spin_orbit_eV": 0.0}, "ground_state": {"method": "r²SCAN+rVV10", "program": "dft", "energy_above_hull_meV_per_atom": 30, "band_gap_eV": 0.0, "band_gap_with_spin_orbit_eV": 0.0, "magnetic_order": "none"}, "notes_on_the_results": {"notes": ["When HSE06 is made self-consistent with spin–orbit coupling, there is still no gap."]}, "run_times": {"this_property": ["HSE06 single point with band energies (16 atoms, 36 k-points, bands at 9 k-points): 64 s on 32 vCPUs (Intel Xeon).", "HSE06 single point (16 atoms, 36 k-points): 41 s on 32 vCPUs (Intel Xeon).", "r²SCAN+SOC single point with band energies (16 atoms, 72 k-points, with a search for the band edges over many further k-points): 64 s on 16 vCPUs (Intel Xeon).", "HSE06+SOC single point with band energies (16 atoms, 36 k-points, bands at 2 k-points): 24 min on 8 vCPUs (Intel Xeon).", "r²SCAN single point (16 atoms, 3×3×3 k-mesh): 25 s on 4 vCPUs (Intel Xeon).", "r²SCAN single point (16 atoms, 200 k-points): 43 s on 16 vCPUs (Intel Xeon).", "r²SCAN single point with band energies (16 atoms, 96 k-points, bands at 126 k-points): 1.8 min on 16 vCPUs (Intel Xeon).", "Together these used 5.1 vCPU-hours."]}}